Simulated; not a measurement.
{"formula": "CuIn3Se5", "space_group": "P1", "property": "infrared spectrum", "method": {"name": "r²SCAN+rVV10, from the harmonic vibrations at Γ and the Born charges, with the response to a field in r²SCAN", "program": "dft", "known_error": "In our tests of r²SCAN on 200 measured infrared and Raman lines of 41 crystals, half of the frequencies were within 1.6% and nine in ten within 7%, soft ones worst, but no intensity was compared with a measurement."}, "notes": ["By symmetry, the optical modes are 24A, seen in both Raman and infrared spectra.", "Only a few kinds of bond are examined in naming a mode's motion, so it may also stretch others.", "The lines are at their harmonic, transverse frequencies. Stability away from Γ wasn't calculated. Intensities are areas, averaged over directions and for a mole of the formula as it's written. A relative one has the largest as 100. Only the main shares of the kinetic energy are given.", "The remaining notes are on the crystal's structure and ground state.", "r²SCAN+rVV10 puts Cu's and Ag's filled d levels too high, so such a compound's gap is typically 0.6 to 1.1 eV too narrow, and can close."], "values": {"infrared_active_lines": 24, "strongest_line_cm-1": 179, "its_intensity_km_per_mol": 218, "total_intensity_km_per_mol": 1405, "highest_polar_longitudinal_frequency_cm-1": 241, "lines": [{"frequency_cm-1": 58, "symmetry": "A", "relative_intensity": 1, "raman_active": true, "kinetic_energy": "In 50%, Se 39%"}, {"frequency_cm-1": 63, "symmetry": "A", "relative_intensity": 3, "raman_active": true, "kinetic_energy": "Se 39%, In 31%, Cu 30%"}, {"frequency_cm-1": 64, "symmetry": "A", "relative_intensity": 1, "raman_active": true, "kinetic_energy": "Se 36%, In 36%, Cu 28%"}, {"frequency_cm-1": 69, "symmetry": "A", "relative_intensity": 3, "raman_active": true, "kinetic_energy": "In 45%, Se 37%, Cu 17%"}, {"frequency_cm-1": 71, "symmetry": "A", "relative_intensity": 4, "raman_active": true, "kinetic_energy": "In 41%, Se 35%, Cu 24%"}, {"frequency_cm-1": 77, "symmetry": "A", "relative_intensity": 5, "raman_active": true, "kinetic_energy": "In 49%, Se 46%"}, {"frequency_cm-1": 82, "symmetry": "A", "relative_intensity": 3, "raman_active": true, "kinetic_energy": "In 55%, Se 37%"}, {"frequency_cm-1": 85, "symmetry": "A", "relative_intensity": 4, "raman_active": true, "kinetic_energy": "In 59%, Se 41%"}, {"frequency_cm-1": 104, "symmetry": "A", "relative_intensity": 0, "raman_active": true, "kinetic_energy": "Se 50%, In 36%"}, {"frequency_cm-1": 142, "symmetry": "A", "relative_intensity": 10, "raman_active": true, "kinetic_energy": "Se 66%, Cu 26%", "motion": "stretches Cu–Se"}, {"frequency_cm-1": 158, "symmetry": "A", "relative_intensity": 12, "raman_active": true, "kinetic_energy": "Se 82%"}, {"frequency_cm-1": 165, "symmetry": "A", "relative_intensity": 20, "raman_active": true, "kinetic_energy": "Se 59%, Cu 35%", "motion": "stretches Cu–Se"}, {"frequency_cm-1": 172, "symmetry": "A", "relative_intensity": 35, "raman_active": true, "kinetic_energy": "Se 73%, Cu 18%"}, {"frequency_cm-1": 177, "symmetry": "A", "relative_intensity": 21, "raman_active": true, "kinetic_energy": "Se 72%, In 19%"}, {"frequency_cm-1": 179, "symmetry": "A", "relative_intensity": 100, "raman_active": true, "kinetic_energy": "Se 66%, In 18%, Cu 15%"}, {"frequency_cm-1": 182, "symmetry": "A", "relative_intensity": 51, "raman_active": true, "kinetic_energy": "Se 66%, In 32%"}, {"frequency_cm-1": 189, "symmetry": "A", "relative_intensity": 20, "raman_active": true, "kinetic_energy": "Se 61%, Cu 23%, In 16%", "motion": "stretches Cu–Se"}, {"frequency_cm-1": 194, "symmetry": "A", "relative_intensity": 54, "raman_active": true, "kinetic_energy": "Se 73%, In 27%"}, {"frequency_cm-1": 203, "symmetry": "A", "relative_intensity": 73, "raman_active": true, "kinetic_energy": "Se 63%, In 36%"}, {"frequency_cm-1": 206, "symmetry": "A", "relative_intensity": 71, "raman_active": true, "kinetic_energy": "Se 71%, In 28%"}, {"frequency_cm-1": 210, "symmetry": "A", "relative_intensity": 50, "raman_active": true, "kinetic_energy": "Se 62%, In 38%"}, {"frequency_cm-1": 221, "symmetry": "A", "relative_intensity": 51, "raman_active": true, "kinetic_energy": "Se 62%, In 38%"}, {"frequency_cm-1": 225, "symmetry": "A", "relative_intensity": 17, "raman_active": true, "kinetic_energy": "Se 57%, In 43%"}, {"frequency_cm-1": 231, "symmetry": "A", "relative_intensity": 34, "raman_active": true, "kinetic_energy": "Se 61%, In 38%"}]}, "structure": {"cell": {"a": 5.736, "b": 7.06, "c": 7.08, "alpha": 80.2, "beta": 66.19, "gamma": 66.24}, "sites": [["Cu", "1a", 0, 0, 0], ["In", "1a", 0.4312, 0.3665, 0.8015], ["In", "1a", 0.6547, 0.5809, 0.1975], ["In", "1a", 0.8395, 0.8003, 0.5813], ["Se", "1a", 0.0921, 0.2536, 0.1195], ["Se", "1a", 0.2747, 0.4571, 0.484], ["Se", "1a", 0.4509, 0.7052, 0.9007], ["Se", "1a", 0.6509, 0.9188, 0.2889], ["Se", "1a", 0.9229, 0.0933, 0.683]], "relaxed_in": "r²SCAN+rVV10", "starting_structure": "a calculated one from the Materials Project"}, "ground_state": {"method": "r²SCAN+rVV10", "program": "dft", "energy_above_hull_meV_per_atom": 4, "magnetic_order": "none"}, "notes_on_the_results": {"notes": ["The Born charges, as means over directions and each element's atoms, are 0.90 for Cu, 2.83 for In and −1.88 for Se. A line's dipole needn't follow from the mean Born charges, since their principal values run from −2.76 to −0.99 for Se."]}, "run_times": {"this_property": ["r²SCAN+rVV10 finite-difference Γ-point phonons with their ground state (9 atoms, 210 k-points): 21 s on one H100 GPU.", "r²SCAN DFPT permittivity and Born charges with their ground state (9 atoms, 210 k-points, further k-points of its own for the field's response): 11 s on one H100 GPU.", "Together these used 32 s of an H100."]}}